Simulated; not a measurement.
{"formula": "LaRhSn", "space_group": "P-62m", "property": "surface energy and work function", "of": {"face": "(1 1 -2 0)", "terminations": ["La, with 3 Rh at 0.62 Å beneath it as cut", "2 La, with Sn at 0.27 Å beneath it as cut"]}, "method": {"name": "r²SCAN on a slab", "program": "dft", "known_error": "In our r²SCAN tests, work functions were 0.2 eV too low on average and up to 0.7 (37 faces of 16 crystals), and five elements' mean surface energies within 21% of measurement; compounds' are untested."}, "notes": ["The surface stress is rough: in our test on one face of a metal, it went from 0.8 to 1.9 N/m with the mesh and the thickness.", "The slab's two sides differ, so its energy and stress are their means, and any pair of numbers is in the order of the terminations.", "The slab is bare and stoichiometric. A learned potential (PET-OMat) chose its cut and starting positions, from which r²SCAN relaxed it, with its middle held. A reconstruction may have been missed, and no other thickness was tried.", "The values leave out spin–orbit coupling."], "structure": {"cell": {"a": 7.514, "c": 4.239}, "sites": [["La", "3f", 0.417, 0, 0], ["Rh", "1a", 0, 0, 0], ["Rh", "2d", "1/3", "2/3", 0.5], ["Sn", "3g", 0.7557, 0, 0.5]], "relaxed_in": "r²SCAN", "starting_structure": "a calculated one from the Materials Project", "slab": {"atoms": 27, "thickness_A": 11.3, "surface_cell": {"a": 4.24, "b": 13.02, "gamma": 90.0}}}, "values": {"mean_surface_energy_J_per_m2": 1.18, "work_function_eV": [3.33, 2.82], "mean_tensile_surface_stress_averaged_over_directions_N_per_m": 1.3, "outer_atoms_move_out_from_slab_middle_A": [{"La": -0.11}, {"La": -0.12}]}, "ground_state": {"method": "r²SCAN", "program": "dft", "energy_above_hull_meV_per_atom": 0, "magnetic_order": "none"}, "notes_on_the_results": {"notes": ["The cut breaks 14.5 La–Sn (3.45 Å), 12.7 La–Rh (3.10 to 3.13 Å), 7.2 La–La (3.91 Å), 7.2 Rh–Sn (2.80 to 2.90 Å) and 3.6 Sn–Sn (3.18 Å) bonds per nm², for the two new faces together.", "Another cut of this face gives 1.12 J/m², as the mean of its two sides."]}, "run_times": {"this_property": ["The learned potential PET-OMat, first guess at the structure, which DFT may not use (9 atoms): 7 s on 4 vCPUs (Intel Xeon).", "The learned potential PET-OMat, screening and relaxations of candidate slabs, 4 runs (at most 112 atoms): from 23 s (1 face) to 3.3 min (11 faces) on 16 vCPUs, summing to 5.0 min.", "r²SCAN relaxation in a fixed cell, 4 runs (cell with vacuum): from 40 s (27 atoms, 25 k-points, 6 steps) to 55 s (18 atoms, 45 k-points, 7 steps) on 16 vCPUs (AMD EPYC), summing to 3.0 min.", "r²SCAN single point, 4 runs (cell with vacuum): from 32 s (27 atoms, 64 k-points) to 60 s (18 atoms, 104 k-points) on 16 vCPUs (AMD EPYC), summing to 3.3 min.", "r²SCAN single point, 3 runs (9 atoms): from 51 s (1,024 k-points) to 1.9 min (1,040 k-points) on 4 vCPUs (AMD EPYC), summing to 4.7 min.", "Together these used 3.3 vCPU-hours.", "These runs were for 4 cuts of its faces together."]}}